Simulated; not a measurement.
{"formula": "MgMnAu6", "space_group": "C2/m", "property": "orbital make-up of the electronic states", "method": {"name": "r²SCAN, with Löwdin's projections of the states", "program": "our DFT code", "known_error": "In our tests on 61 crystals, our DFT code and VASP agreed within 0.05 eV on a centre and 1 point on a share nine times in ten, but another choice of orbitals often changes a share by 10 to 60% of itself, and typically moves a centre by 0.1 eV, or by 0.3 for an early metal's d and 0.7 for a metal's p."}, "notes": ["Our DFT code projects the states on free atoms' orbitals, made orthogonal by Löwdin's method, and our own script averages over energy, so counts and shares are approximate.", "A shell's centre is the mean energy of the middle 80% of its filled states, over all its element's atoms, and its marks are the means around their 10% and 90% points. Its count includes its share of the bonds, so a formally empty shell has one too.", "Energies are from the Fermi level, and states are counted down to −12 eV. A shell may have gaps between its marks, so its centre is a mean and needn't be a level. Weight in a distant band can pull a mark far out, and the centre too.", "Densities of states are of both spins, and are converged to about 5%, except beside narrow peaks and in dips. Those at the Fermi level are averaged over about 0.1 eV, so beside a steep edge they take in its tail.", "These states are calculated without spin–orbit coupling, which would split Au 5d.", "The remaining notes are on the crystal's structure and ground state.", "r²SCAN can give a metal moments that are too large, or that the real one lacks, and can choose the wrong order."], "caution": "Some of these results are doubtful; see the notes after them.", "values": {"filled_shells": {"Mn 3d": {"electrons_per_atom": 5.4, "centre_eV": -3.6, "lower_mark_eV": -5.6, "upper_mark_eV": -2.1}, "Au 5d": {"electrons_per_atom": 9.8, "centre_eV": -4.75, "lower_mark_eV": -6.5, "upper_mark_eV": -2.8}}, "states_at_the_fermi_level_per_eV_per_atom": 0.3, "mean_states_per_eV_per_atom_in_ranges_from_the_fermi_level": {"−1.5 to 0 eV": 0.28, "−0.3 to 0 eV": 0.31, "0 to 0.3 eV": 0.3, "0 to 1.5 eV": 0.33}, "shares_at_the_fermi_level_percent": {"Au 5d": 18, "Mn 3d": 12, "the rest": 69}, "states_at_the_fermi_level_per_eV_per_atom_of_its_element": {"Mn 3d": 0.3, "Au 5d": 0.073}}, "structure": {"cell": {"a": 9.204, "b": 4.069, "c": 8.168, "beta": 116.36}, "sites": [["Mg", "2a", 0, 0, 0], ["Mn", "2c", 0, 0, 0.5], ["Au", "4i", 0.2501, 0, 0.8734], ["Au", "4i", 0.2509, 0, 0.377], ["Au", "4i", 0.4985, 0, 0.2503]], "relaxed_in": "r²SCAN", "starting_structure": "a calculated one from the Alexandria database"}, "ground_state": {"method": "r²SCAN", "program": "our DFT code", "energy_above_hull_meV_per_atom": 12, "magnetic_order": "antiferromagnetic"}, "notes_on_the_results": {"notes": ["Within 1.5 eV of the Fermi level the density of states, per eV and atom and averaged over about 0.1 eV, is highest (0.43) at +1.30 eV. Within 1.5 eV of the Fermi level it is lowest (0.24) at −0.80 eV.", "The rest of the states lies in shells that aren't named, such as most elements' outer s, or in no orbital, as between the atoms. At the Fermi level it is so large that the named shells are a poor description. Most metals' empty p shells aren't projected on, so their neighbours' counts and shares take in part of that weight."]}, "run_times": {"this_property": ["Our DFT code, r²SCAN single point with density of states (16 atoms, 300 k-points, 1,620-point k-mesh for the density of states, spin-polarised): 5.1 min on 16 vCPUs (AMD EPYC)."]}}